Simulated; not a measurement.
{"formula": "WS2", "space_group": "P6_3/mmc", "property": "point defect", "of": {"defect": "P on S's site"}, "method": {"name": "r²SCAN+rVV10 supercell at one k-point, searched from several starting structures in PBEsol, corrected for its size, and set against HSE06's band edges, with the energies of the states that are stable or nearly so from a larger supercell of 114 atoms", "program": "VASP 6.6.1, with our DFT code for the band edges and the permittivity, and pydefect 0.10.1 for the correction", "known_error": "Twenty-four acceptors' levels were 0.26 eV from measured ones on average, and mostly too deep; formation energies were 0.5 eV off for Schottky and Frenkel pairs, nearly all in halides, and a like calculation of neutral oxygen vacancies was 0.8 eV off; those tests had no larger supercell, with which 21 acceptors' error fell from 0.22 to 0.16 eV."}, "notes": ["Charges from +1 to −1 were calculated, in a supercell of 54 atoms whose images lie 9.5 Å apart. There, at one mean-value k-point, away from Γ, VASP relaxed eight defect structures with PBEsol, and then, with r²SCAN+rVV10, the best at each charge that the defect held. A relaxation stops, often at its first step in the second functional, once it is predicted to gain under 4 meV more in the first or 8 meV in the second, and that gain is counted. One that runs out of steps may have up to 50 meV left. The size correction (after Kumagai and Oba) uses a static permittivity of 5.4 to 13.3 by axis.", "Only the nearest neighbours are listed, so longer bonds may be left out.", "The remaining notes are on the crystal's structure and ground state.", "The gap in r²SCAN+rVV10 is typically 20 to 30% too narrow, by our tests."], "caution": "Some of these results are doubtful; see the notes after them.", "structure": {"cell": {"a": 3.17, "c": 12.492}, "sites": [["W", "2c", "1/3", "2/3", 0.25], ["S", "4f", "1/3", "2/3", 0.6249]], "relaxed_in": "r²SCAN+rVV10", "starting_structure": "a measured one from the Crystallography Open Database"}, "values": {"host_band_gap_eV": 1.58, "stable_charges": [0, -1], "transition_levels": [{"charges": "0/-1", "above_valence_band_eV": 0.09, "below_conduction_band_eV": 1.48, "kind": "shallow acceptor"}], "formation_energy_with_fermi_level_at_valence_band_top_eV": {"0": 1.19, "-1": 1.28}, "formation_energy_with_fermi_level_in_mid_gap_eV": 0.49, "growth_for_these_energies": {"favours_the_defect": "most", "chemical_potentials_from_elements_at_0_K_eV": {"P": -0.38, "S": -1.12}, "in_equilibrium_with": ["solid WP₂ from our own calculations"]}}, "ground_state": {"method": "r²SCAN+rVV10", "program": "our DFT code", "energy_above_hull_meV_per_atom": 0, "magnetic_order": "none"}, "notes_on_the_results": {"notes": ["Aligned by the mean electrostatic potential, HSE06's valence-band top lies 0.23 eV below r²SCAN+rVV10's, and its conduction-band bottom 0.20 eV above r²SCAN+rVV10's, whose gap is 1.15 eV with the supercell's settings. These values leave out spin–orbit coupling, which narrows the ground state's gap by 0.05 eV. Unless it is said below, a deep level stays put while those edges move, so its depth changes by that edge's shift.", "With r²SCAN+rVV10, VASP also relaxed the states that are stable or nearly so in a larger supercell, of 114 atoms whose images lie 13.8 Å apart, and corrected them likewise. That changed their energies by +0.01 eV at +1, 0.00 eV at 0 and −0.04 eV at −1. The results include those changes, while the structures and any other state's energy are the first cell's. Counting from the valence-band top, the first cell alone gave (0/−1) shallow, about 0.094 eV from the valence-band top by a hydrogen-like model.", "The level (0/−1) is shallow: no deeper state of its hole was found by a search that began in PBEsol, and a hydrogen-like model with a calculated band mass of 0.67 free-electron masses binds it by roughly 0.094 eV.", "At a charge of −1, it has 3 W at 2.44 Å, where S had 3 W at 2.41 Å.", "With the Fermi level at the valence-band top, the formation energy is 1.53 eV at a charge of +1. By these runs that charge is never stable, and in a larger cell the defect may not keep it.", "With the Fermi level less than 0.29 eV below the conduction-band bottom its energy is below zero, so it would form until it had pushed the Fermi level back."]}, "run_times": {"this_property": ["Our DFT code, r²SCAN single point, 2 runs (6 atoms): 5 s (98 k-points) and 5 s (432 k-points) on 4 vCPUs (AMD EPYC).", "Our DFT code, r²SCAN single point with band energies, 4 runs (6 atoms): from 4 s (98 k-points, bands at 7 k-points) to 5 s (98 k-points, bands at 21 k-points) on 4 vCPUs (AMD EPYC), summing to 18 s.", "Our DFT code, HSE06 single point with band energies (6 atoms, 243 k-points, bands at 4 k-points): 33 s on 16 vCPUs (AMD EPYC).", "Our DFT code, r²SCAN DFPT Γ-point phonons, permittivity and Born charges with their ground state (6 atoms, 243 k-points, 243-point k-mesh for the density and further k-points of its own for the field's response): 18 s on 16 vCPUs (AMD EPYC).", "pydefect, finite-size charge corrections, 10 runs: 2 to 3 s each on 4 vCPUs (AMD EPYC), summing to 23 s.", "Its runs, timed or not, include those on the perfect crystal, and any on an element, but not those behind its hull of competing phases."]}}